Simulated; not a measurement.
{"formula": "C14H11NO", "space_group": "P-1", "property": "relaxed structure and formation energy", "method": {"name": "r²SCAN+rVV10", "program": "dft", "known_error": "On molecular and organic crystals with hydrogen in our tests, none with a Hubbard U, it put 14 formation energies 0.1 eV per atom below their measured enthalpies, and made volumes 5% too small, on average. Its competing phases and elements may have used any of our builds. Put on one zero, their energies agreed within 0.13 meV per atom in nine of ten, but about one magnetic run in fifty ended in another state."}, "notes": ["The hull is built from a list of measured and predicted phases of these elements, in the same method. Most of those were relaxed by a learned potential and then loosely by DFT, which in a few left the potential's cell as it was.", "The formation energy leaves out zero-point energy, which matters with so much hydrogen, and in our tests those of compounds rich in N–H bonds lay 0.06 to 0.19 eV per atom below their measured enthalpies.", "The cohesive energy is relative to free atoms, and not to free molecules.", "An organic compound can lie far above the hull and still keep, since its bonds change only over high barriers.", "The groups are judged by their atoms' distances, and leave out bonds to metals.", "A label such as C1 counts that element's sites, in the structure's order.", "The formation energy is relative to graphite, H₂ molecules, O₂ molecules and N₂ molecules.", "Our list of phases has no other structure of this formula, so none was compared.", "In a crystal of molecules, the gap in r²SCAN+rVV10 was typically 35 to 45% narrower than by G₀W₀ in our tests."], "values": {"formation_energy_eV_per_atom": -0.089, "energy_above_hull_meV_per_atom": 157, "cohesive_energy_eV_per_atom": 5.32, "band_gap_eV": 3.03, "gap_is_direct": true, "least_direct_gap_eV": 3.03, "density_g_per_cm3": 1.4, "volume_Å3_per_atom": 9.21, "magnetic_order": "none", "covalent_groups_of_non_metals_per_formula_unit": {"C14H11NO": 1}, "dimensions_of_bonding": 0, "is_polar": false, "nearest_neighbours_Å": {"H–N": 1.03, "C–H": 1.08, "C–O": 1.24, "C–C": 1.38}, "neighbours": {"C1, C3, C6, C8, C9, C10, C12 and C13": "1 H at 1.08 to 1.09 Å and 2 C at 1.38 to 1.40 Å (C–C–C 120 to 121°)", "C2, C4 and C7": "3 C at 1.39 to 1.50 Å", "C5": "2 C at 1.39 and 1.40 Å and 1 N at 1.41 Å", "C11": "2 H at 1.09 and 1.10 Å (107° apart) and 2 C at 1.50 Å (C–C–C 111°)", "C14": "1 O at 1.24 Å, 1 N at 1.36 Å and 1 C at 1.48 Å", "H1, H2, H3, H4, H5, H7, H8, H9, H10 and H11": "1 C at 1.08 to 1.10 Å", "H6": "1 N at 1.03 Å, facing 1 O at 1.80 Å (N–H···O 175°)", "O": "1 C at 1.24 Å", "N": "1 H at 1.03 Å and 2 C at 1.36 and 1.41 Å (C–N–C 129°)"}, "lowest_mixture_of_other_formulas": [{"formula": "C", "share_of_atoms": 0.463}, {"formula": "CH4", "space_group": "I-43m", "share_of_atoms": 0.278, "formation_energy_eV_per_atom": -0.258, "structure_is_from": "the Materials Project"}, {"formula": "NH3·H2O", "space_group": "Pbca", "share_of_atoms": 0.259, "formation_energy_eV_per_atom": -0.675}], "energy_above_that_mixture_meV_per_atom": 157}, "structure": {"cell": {"a": 5.619, "b": 8.442, "c": 10.959, "alpha": 77.21, "beta": 86.46, "gamma": 79.03}, "sites": [["C", "2i", 0.0863, 0.2424, 0.0075], ["C", "2i", 0.1, 0.0386, 0.203], ["C", "2i", 0.0968, 0.4664, 0.2966], ["C", "2i", 0.1126, 0.7462, 0.3118], ["C", "2i", 0.115, 0.2441, 0.6286], ["C", "2i", 0.1289, 0.523, 0.6427], ["C", "2i", 0.1358, 0.8877, 0.7674], ["C", "2i", 0.147, 0.6844, 0.9623], ["C", "2i", 0.2077, 0.1061, 0.0902], ["C", "2i", 0.2162, 0.6001, 0.2752], ["C", "2i", 0.2375, 0.8925, 0.2913], ["C", "2i", 0.2335, 0.3791, 0.6045], ["C", "2i", 0.2557, 0.7485, 0.8502], ["C", "2i", 0.2665, 0.9419, 0.6482], ["H", "2i", 0.1726, 0.2929, 0.9199], ["H", "2i", 0.1808, 0.3529, 0.2685], ["H", "2i", 0.2239, 0.6265, 0.6246], ["H", "2i", 0.2412, 0.5767, 0.0257], ["H", "2i", 0.2535, 0.9246, 0.3818], ["H", "2i", 0.3507, 0.1229, 0.5126], ["H", "2i", 0.3919, 0.0514, 0.0689], ["H", "2i", 0.395, 0.5915, 0.2308], ["H", "2i", 0.4074, 0.3698, 0.5553], ["H", "2i", 0.4208, 0.8604, 0.2541], ["H", "2i", 0.4356, 0.6923, 0.8239], ["O", "2i", 0.4188, 0.8393, 0.6056], ["N", "2i", 0.2279, 0.1021, 0.5857]], "relaxed_in": "r²SCAN+rVV10", "before_relaxation": {"source": "a measured one from the Crystallography Open Database", "space_group": "P-1", "cell": {"a": 5.799, "b": 8.539, "c": 11.319, "alpha": 76.49, "beta": 83.69, "gamma": 78.88}, "sites": [["C", "2i", 0.0873, 0.2323, 0.0105], ["C", "2i", 0.0963, 0.0376, 0.2033], ["C", "2i", 0.0979, 0.4717, 0.2993], ["C", "2i", 0.1063, 0.7484, 0.3122], ["C", "2i", 0.1186, 0.2442, 0.6304], ["C", "2i", 0.124, 0.5194, 0.6423], ["C", "2i", 0.1342, 0.892, 0.7676], ["C", "2i", 0.1388, 0.6978, 0.9598], ["C", "2i", 0.2029, 0.1029, 0.0912], ["C", "2i", 0.2114, 0.6045, 0.2773], ["C", "2i", 0.2251, 0.8951, 0.2902], ["C", "2i", 0.2314, 0.3781, 0.6065], ["C", "2i", 0.2479, 0.7588, 0.8493], ["C", "2i", 0.2669, 0.9448, 0.6495], ["H", "2i", 0.1621, 0.2727, 0.9356], ["H", "2i", 0.171, 0.3765, 0.2747], ["H", "2i", 0.2009, 0.6088, 0.6271], ["H", "2i", 0.2175, 0.6098, 0.0141], ["H", "2i", 0.2316, 0.9256, 0.3669], ["H", "2i", 0.2949, 0.1195, 0.5155], ["H", "2i", 0.3568, 0.0576, 0.0704], ["H", "2i", 0.3615, 0.5974, 0.2383], ["H", "2i", 0.3803, 0.3725, 0.5662], ["H", "2i", 0.3855, 0.8675, 0.2571], ["H", "2i", 0.4003, 0.7103, 0.8288], ["O", "2i", 0.412, 0.842, 0.6069], ["N", "2i", 0.2356, 0.1022, 0.5894]]}}, "measured": ["Measured at 298 K: a = 5.799 Å, b = 8.539 Å, c = 11.319 Å, α = 76.49°, β = 83.69° and γ = 78.88° (Acta Crystallographica E, 2006; COD 2209431). The relaxed volume is 6.7% smaller. In the measured cell, the relaxed fractional coordinates put every atom but H within 0.12 Å of its measured place, and every H within 0.33 Å. A measured place of H is often rough, above all where it was found with X-rays, which hardly see H and put it too near the atom that it is bonded to."], "notes_on_the_results": {"notes": ["DFT reaches this structure both by itself and after a learned potential has taken the relaxation's first steps. No distortion of lower symmetry was looked for, except any that an order of spins or orbitals brings, so the crystal may be unstable against one.", "Its volume ends 7% smaller than in the measured structure from which it began. The calculation leaves out thermal and zero-point expansion.", "The strongest bonds, judged by their lengths, form separate C₁₄H₁₁ON groups, and the shortest contact between those is H–O at 1.80 Å. Between atoms other than H it is O–N at 2.83 Å.", "No moments survive from a start with parallel spins.", "The band gap is direct, at the zone-boundary point k = (0, 0.5, 0.5). Here k is in the reciprocal axes of the conventional cell."]}, "run_times": {"relaxation_and_ground_state": ["The learned potential PET-MAD, first guess at the structure, which DFT may not use (54 atoms): 26 s on 4 vCPUs (Intel Xeon).", "r²SCAN+rVV10 single point, 2 runs (54 atoms, 24 k-points, spin-polarised): 17 to 19 s each on 16 vCPUs (Intel Xeon).", "r²SCAN+rVV10 relaxation, 5 runs (54 atoms): from 17 s (12 k-points, 11 steps) to 38 s (24 k-points, 13 steps) on 16 vCPUs (Intel Xeon), summing to 1.9 min.", "r²SCAN+rVV10 single point with band energies, 3 runs (54 atoms, 24 k-points): from 9 s (bands at 15 k-points) to 28 s (bands at 110 k-points) on 16 vCPUs (Intel Xeon), summing to 52 s.", "Together these used 55 vCPU-minutes."]}}